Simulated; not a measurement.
{"formula": "CaFeSi2O6", "space_group": "C2/c", "property": "relaxed structure and ground state", "method": {"name": "PBE", "program": "dft", "in_general": "The crystal is relaxed with density functional theory in a plane-wave PAW code, using PBE, a GGA functional, with spin. DFT starts from a learned potential's guess (PET-MAD or PET-OMat) where that lies near the starting structure, and from the starting structure too where the guess goes far. A few collinear magnetic orders are tried wherever a moment survives, and the relaxation keeps the starting symmetry unless such an order lowers it. All this is at 0 K, for perfectly ordered crystals, without zero-point energy, spin–orbit coupling, a Hubbard U or long-range dispersion forces."}, "structure": {"cell": {"a": 10.036, "b": 8.988, "c": 5.251, "beta": 104.16}, "sites": [["Ca", "4e", 0, 0.1987, 0.25], ["Fe", "4e", 0, 0.5823, 0.25], ["Si", "8f", 0.2107, 0.0955, 0.7656], ["O", "8f", 0.1227, 0.4056, 0.1559], ["O", "8f", 0.1337, 0.2498, 0.6729], ["O", "8f", 0.1495, 0.0209, 0.0081]], "relaxed_in": "PBE", "starting_structure": "a measured one from the Crystallography Open Database", "before_relaxation": {"space_group": "C2/c", "cell": {"a": 9.845, "b": 9.029, "c": 5.245, "beta": 104.78}, "sites": [["Ca", "4e", 0, 0.1997, 0.25], ["Fe", "4e", 0, 0.5925, 0.25], ["Si", "8f", 0.2122, 0.0924, 0.7675], ["O", "8f", 0.1196, 0.4099, 0.1523], ["O", "8f", 0.1372, 0.2464, 0.6768], ["O", "8f", 0.1499, 0.0197, 0.0074]]}}, "values": {"volume_Å3_per_atom": 11.48, "density_g_per_cm3": 3.59, "formation_energy_eV_per_atom": -2.488, "band_gap_eV": 0.28, "least_direct_gap_eV": 0.28, "magnetic_order": "antiferromagnetic", "net_spin_moment_μB_per_formula_unit": 0.0, "largest_atomic_spin_moment_μB": 3.41}, "measured": ["Measured at 298 K: a = 9.845 Å, b = 9.029 Å, c = 5.245 Å and β = 104.78° (Redhammer, American Mineralogist, 2006; COD 9010072). The relaxed volume is 1.9% larger. In the measured cell, the relaxed fractional coordinates put every atom within 0.10 Å of its measured place."], "notes_on_the_results": {"notes": ["Relaxed CaFeSi₂O₆: space group C2/c, 20 atoms in the primitive cell, 11.48 Å³ per atom, 3.59 g/cm³", "Neighbours: Ca has 8 O (4 at 2.34 to 2.35 and 4 at 2.64 to 2.71 Å). Fe has 6 O (2 at 2.12, 2 at 2.14 and 2 at 2.19 Å) [FeO₆ octahedron, angles 84 to 93°]. Si has 4 O at 1.60 to 1.70 Å [SiO₄ tetrahedron, angles 103 to 118°]. O1 has 1 Si at 1.62 Å, 2 Fe at 2.14 and 2.19 Å and 1 Ca at 2.35 Å. O2 has 1 Si at 1.60 Å, 1 Fe at 2.12 Å and 1 Ca at 2.34 Å. O3 has 2 Si at 1.68 and 1.70 Å (136° apart) and 2 Ca at 2.64 and 2.71 Å. The shortest Fe–Fe distance is 3.01 Å, Si–Si 3.14 Å, Ca–Si 3.14 Å, Ca–Fe 3.28 Å and Fe–Si 3.33 Å.", "Formation energy: −2.488 eV per atom, from fcc Ca (space group Fm-3m), ferromagnetic bcc Fe (space group Im-3m), Si (space group Fd-3m) and O₂ molecules.", "Magnetism: antiferromagnetic, with no net moment. Spins are parallel out to 5.25 Å, and opposed in all of the Fe–Fe pairs at 5.89 Å and in all at 6.74 Å. The spins form alternating (100) layers, 4.9 Å apart. The moments within atomic spheres, whose radii are about 0.4 of each atom's shortest bond and so grow with it, are Fe ±3.41, O1 ±0.07, O2 ±0.04 μB.", "This is the lowest state found from 12 collinear starts. On the structure relaxed from parallel spins, rougher runs with fewer k-points give the states these energies in meV per Fe, by the share of Fe–Fe pairs that are opposed: this order (none at 3.01 Å and all at 5.89 Å), −2.5; none at 3.01 Å and half at 5.89 Å, −1.3; parallel, 0; 1/4 at 3.01 Å and half at 5.89 Å, +48; all at 3.01 Å and all at 5.89 Å, +143. With the full k-points, and relaxed only where that promised a gain, this state lies 2.5 meV per Fe below parallel spins. Relaxing this order promised next to no gain, so its structure is the one to which the parallel start relaxed. The list leaves out further states, from +78 up.", "Band gap (PBE): 0.28 eV, direct. That is in the zone of the magnetic cell, which is twice as large as the crystal's primitive cell and folds its bands."]}, "run_times": {"this_calculation": ["PBE single point, 6 runs (20 atoms): from 6 s (60 k-points, light settings) to 38 s (60 k-points, spin-polarised, light settings) on 4 vCPUs, summing to 2.2 min.", "PBE single point, 12 runs (spin-polarised): from 8 s (40 atoms, 32 k-points, light settings) to 66 s (80 atoms, 20 k-points, light settings) on 16 vCPUs, summing to 4.2 min.", "PBE relaxation (20 atoms, 168 k-points, spin-polarised, 10 steps): 73 s on 16 vCPUs (AMD EPYC).", "PBE single point with band energies, 2 runs (40 atoms, 90 k-points, spin-polarised): 58 s (bands at 19 k-points) and 74 s (bands at 107 k-points) on 16 vCPUs (AMD EPYC).", "Together these used 2.2 vCPU-hours."]}}